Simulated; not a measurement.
{"formula": "Ga2Ge2O7", "space_group": "P2_1/c", "property": "Seebeck coefficient against doping and temperature", "of": {"carriers": "holes"}, "method": {"name": "Boltzmann equation at a constant relaxation time, on r²SCAN's bands with spin–orbit coupling", "program": "The DFT code and BoltzTraP2 26.3.1", "known_error": "In our only tests with gaps over 1 eV in r²SCAN, on three oxides and TiCoSb, whose gaps reach 2.2 eV, it fell short of all 14 measured coefficients, typically by a third. Our checks add no k-points between the lines that a note describes, so a value can occasionally be off by several times what they show, above all where many bands cross near an edge, as in a supercell."}, "notes": ["Each mass is that of one parabolic band with as many holes and the same conductivity or Seebeck coefficient.", "The values without an axis are for grains of all orientations side by side. In so low a symmetry the axes are the conductivity's principal ones, which are found anew at each doping and temperature.", "While one sign of carrier conducts, the coefficient depends on how the relaxation time changes with energy, and not on its length. The second set of values has scattering in proportion to the density of states, which in doped crystals missed measurements by more, nearly always falling short, and sometimes had the wrong sign.", "Doping only moves the Fermi level in the static crystal's bands, which is crude at 10²¹ per cm³. Phonon drag and polarons are left out, and whether the crystal can be so doped or so heated isn't calculated.", "The remaining notes are on the crystal's structure and ground state.", "The gap in r²SCAN is typically 20 to 30% too narrow, by our tests."], "caution": "Some of these results are doubtful; see the notes after them.", "values": {"net_doping_per_cm3": [1e+18, 1e+19, 1e+20, 1e+21], "seebeck_coefficient_microvolt_per_K": {"300 K": [782, 583, 386, 193], "600 K": [840, 642, 443, 245], "900 K": [870, 671, 473, 274]}, "seebeck_coefficient_with_scattering_by_density_of_states_microvolt_per_K": {"300 K": [719, 521, 325, 148], "600 K": [819, 621, 423, 230], "900 K": [868, 670, 472, 276]}, "seebeck_coefficient_by_axis_microvolt_per_K": {"best conducting": {"300 K": [780, 582, 384, 192], "600 K": [839, 641, 442, 244], "900 K": [868, 669, 471, 272]}, "second": {"300 K": [771, 572, 375, 213], "600 K": [850, 652, 453, 253], "900 K": [878, 680, 481, 282]}, "third": {"300 K": [810, 611, 413, 183], "600 K": [839, 640, 442, 245], "900 K": [880, 682, 483, 286]}}, "conductivity_over_relaxation_time_1e18_per_ohm_m_s": {"300 K": [0.0084, 0.084, 0.84, 7.7], "600 K": [0.0058, 0.058, 0.58, 5.5], "900 K": [0.0045, 0.045, 0.45, 4.3]}, "conductivity_over_relaxation_time_by_axis_1e18_per_ohm_m_s": {"best conducting": {"300 K": [0.021, 0.21, 2.1, 19], "600 K": [0.014, 0.14, 1.4, 14], "900 K": [0.011, 0.11, 1.1, 11]}, "second": {"300 K": [0.002, 0.02, 0.2, 2.0], "600 K": [0.0016, 0.016, 0.16, 1.5], "900 K": [0.0013, 0.013, 0.13, 1.2]}, "third": {"300 K": [0.002, 0.02, 0.2, 1.8], "600 K": [0.0013, 0.013, 0.13, 1.2], "900 K": [0.001, 0.01, 0.1, 0.99]}}, "fermi_level_below_the_valence_band_top_eV": {"300 K": [-0.17, -0.11, -0.05, 0.02], "600 K": [-0.4, -0.29, -0.17, -0.04], "900 K": [-0.65, -0.47, -0.29, -0.11]}, "conductivity_mass_in_electron_masses": {"300 K": [3.3, 3.3, 3.4, 3.6], "600 K": [4.9, 4.9, 4.9, 5.1], "900 K": [6.3, 6.3, 6.3, 6.5]}, "seebeck_mass_in_electron_masses": {"300 K": [9.3, 9.3, 9.3, 9.0], "600 K": [7.3, 7.3, 7.3, 7.0], "900 K": [6.1, 6.1, 6.1, 5.9]}, "highest_power_factor_over_relaxation_time_1e10_W_per_m_K2_s": {"300 K": 29, "600 K": 33, "900 K": 32}, "doping_at_that_power_factor_per_cm3": {"300 K": 1e+21, "600 K": 1e+21, "900 K": 1e+21}, "seebeck_coefficient_at_that_power_factor_microvolt_per_K": {"300 K": 193, "600 K": 245, "900 K": 274}, "gap_of_these_bands_eV": 3.36}, "structure": {"cell": {"a": 4.984, "b": 9.688, "c": 5.583, "beta": 103.08}, "sites": [["Ga", "4e", 0.3407, 0.1859, 0.6564], ["Ge", "4e", 0.1577, 0.6033, 0.323], ["O", "2a", 0, 0, 0], ["O", "4e", 0.1005, 0.2186, 0.3253], ["O", "4e", 0.3073, 0.5012, 0.1384], ["O", "4e", 0.42, 0.7096, 0.5006]], "relaxed_in": "r²SCAN", "starting_structure": "a calculated one from the Alexandria database"}, "ground_state": {"method": "r²SCAN", "program": "dft", "energy_above_hull_meV_per_atom": 56, "magnetic_order": "none"}, "notes_on_the_results": {"notes": ["The bands have a gap of 3.36 eV, against a gap of 3.36 eV without spin–orbit coupling.", "Within 0.3 eV of their top, the valence bands have maxima at Γ (one valley), at the zone-boundary point k = (0.5, 0, 0) (one valley, 0.02 eV lower), at the zone-boundary point k = (0, 0.5, 0) (one valley, 0.04 eV lower) and at the zone-boundary point k = (0.5, 0.5, −0.5) (one valley, 0.16 eV lower). Here k is in the reciprocal axes of the conventional cell. Valleys with a barrier of under 15 meV between them count as one. Where two bands cross, the interpolation can make the crossing look like a valley.", "The sums count the calculated bands' states within 1.2 eV of the band edges, with BoltzTraP2's limit on the Fermi function's argument (fd._FD_XMAX) set to 60. For the second set, our script finds the mean squared velocity at each energy in bins of 0.005 meV, on up to eight randomly shifted k-meshes.", "BoltzTraP2 interpolated the bands from 1,143 k-points that symmetry leaves distinct, and misses further points near the edges by about 1 meV. The crystal's lattice planes lie up to 9.7 Å apart, so each k-point near a band edge was put on a line of 16 across the zone, at right angles to those planes. As a check, the sums were repeated with lines of half as many, and with a Fourier series that is smoother from one line to the next, each time with other random shifts. That changes the given tables of Seebeck coefficients and conductivities by 5% or less, with a coefficient's size taken as at least 86 μV/K and at most 500.", "The highest power factor is sought among the dopings of 10¹⁷ to 10²¹ per cm³ that give the coefficient the carriers' own sign, and leave the Fermi level within 0.5 eV of the gap. At 300, 600 and 900 K it is still rising at one of those limits.", "The remaining notes are on the crystal's structure and ground state.", "Another structure of this formula, one built by analogy in space group C2/c, lies 20 meV per atom below the crystal."]}, "run_times": {"this_property": ["r²SCAN+SOC single point with band energies, 3 runs (22 atoms, 40 k-points): from 30 s (bands at 56 k-points) to 79 s (bands at 201 k-points) on 16 vCPUs (AMD EPYC), summing to 2.4 min.", "r²SCAN+SOC single point with band energies, 5 runs (22 atoms, 40 k-points): from 1.9 min (bands at 176 k-points) to 12 min (bands at 175 k-points) on 16 vCPUs (Intel Xeon), summing to 23 min.", "BoltzTraP2, band interpolation and Boltzmann transport, 3 runs (22 atoms, 16 bands): from 19 s (620 irreducible k-points) to 29 s (1,143 irreducible k-points) on 4 vCPUs (AMD EPYC), summing to 73 s.", "BoltzTraP2, band interpolation and search for valleys (22 atoms, 16 bands, 273 irreducible k-points): 3 s on 4 vCPUs (Intel Xeon).", "Together these used 7.0 vCPU-hours."]}}